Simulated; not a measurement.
{"formula": "NiGeO3", "space_group": "Pmma", "property": "band gap", "method": {"name": "HSE06, without phonons or spin–orbit coupling", "program": "dft", "known_error": "In our tests on 44 magnetic insulators of 3d metals, HSE06 missed the measured gap, mostly an edge of absorption, by 0.7 eV on average, and was usually too wide."}, "notes": ["Whether the gap is direct is judged in the zone of the magnetic cell, which is twice as large as the crystal's primitive cell and folds its bands.", "Excitations within a partly filled d shell can absorb light far below this gap.", "The remaining notes are on the crystal's structure and ground state.", "r²SCAN+U can choose the wrong magnetic order, or give one to a crystal that really has none."], "values": {"band_gap_eV": 2.87, "gap_type": "indirect", "least_direct_gap_eV": 3.11, "sizes_of_the_largest_moments_within_atomic_spheres_μB": {"Ni": 1.7}}, "structure": {"cell": {"a": 7.803, "b": 3.007, "c": 4.713}, "sites": [["Ni", "2a", 0, 0, 0], ["Ge", "2f", 0.25, 0.5, 0.4693], ["O", "2e", 0.25, 0, 0.6889], ["O", "4j", 0.0751, 0.5, 0.2424]], "relaxed_in": "r²SCAN+U (U = 2.4 eV on Ni)", "starting_structure": "a calculated one from the Open Quantum Materials Database"}, "ground_state": {"method": "r²SCAN+U", "program": "dft", "energy_above_hull_meV_per_atom": 118, "band_gap_eV": 1.79, "magnetic_order": "antiferromagnetic"}, "notes_on_the_results": {"notes": ["The remaining notes are on the crystal's structure and ground state.", "Another structure of this formula, one built by analogy with a form of MnGeO₃, in space group R-3, lies 92 meV per atom below the crystal."]}, "run_times": {"this_property": ["HSE06 single point with band energies (20 atoms, 45 k-points, bands at 4 k-points, spin-polarised): 59 s on 16 vCPUs (AMD EPYC)."]}}